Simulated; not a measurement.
{"formula": "LaRhZn", "space_group": "Pnma", "property": "orbital make-up of the electronic states", "method": {"name": "r²SCAN, with Löwdin's projections of the states", "program": "our DFT code", "known_error": "In our tests on 61 crystals, our DFT code and VASP agreed within 0.05 eV on a centre and 1 point on a share nine times in ten, but another choice of orbitals often changes a share by 10 to 60% of itself, and typically moves a centre by 0.1 eV, or by 0.3 for an early metal's d and 0.7 for a metal's p."}, "notes": ["Our DFT code projects the states on free atoms' orbitals, made orthogonal by Löwdin's method, and our own script averages over energy, so counts and shares are approximate.", "A shell's centre is the mean energy of the middle 80% of its filled states, over all its element's atoms, and its marks are the means around their 10% and 90% points. Its count includes its share of the bonds, so a formally empty shell has one too.", "In our tests against measurement (in arXiv:1505.05245 and arXiv:2007.11150), r²SCAN put the d states of Zn and Cd 1.6 to 3.2 eV too high.", "Energies are from the Fermi level, and states are counted down to −12 eV, or −17 for La 5d and Zn 3d. A shell may have gaps between its marks, so its centre is a mean and needn't be a level. Weight in a distant band can pull a mark far out, and the centre too.", "Densities of states are of both spins, and are converged to about 5%, except beside narrow peaks and in dips. Those at the Fermi level are averaged over about 0.1 eV, so beside a steep edge they take in its tail.", "The rest of the states lies in shells that aren't named, such as most elements' outer s, or in no orbital, as between the atoms. Most metals' empty p shells aren't projected on, so their neighbours' counts and shares take in part of that weight.", "The d shell of La is wide enough to take in part of the neighbours' states, so its weight in the filled states and at the Fermi level can be too high.", "The f shell of La is empty in the free atom, so its count is mixed in from other states, and its weight in the filled states and at the Fermi level depends much on the projection."], "structure": {"cell": {"a": 7.465, "b": 4.022, "c": 16.467}, "sites": [["La", "4c", 0.0482, 0.25, 0.2176], ["La", "4c", 0.1739, 0.25, 0.4408], ["Rh", "4c", 0.2371, 0.25, 0.0672], ["Rh", "4c", 0.2492, 0.25, 0.8168], ["Zn", "4c", 0.1273, 0.25, 0.6479], ["Zn", "4c", 0.4987, 0.25, 0.5585]], "relaxed_in": "r²SCAN", "starting_structure": "a calculated one from the Materials Project"}, "values": {"filled_shells": {"La 5d": {"electrons_per_atom": 2.4, "centre_eV": -2.4, "lower_mark_eV": -5.1, "upper_mark_eV": -0.4}, "La 4f": {"electrons_per_atom": 0.2, "centre_eV": -1.81, "lower_mark_eV": -3.5, "upper_mark_eV": -0.3}, "Rh 4d": {"electrons_per_atom": 8.5, "centre_eV": -2.26, "lower_mark_eV": -3.4, "upper_mark_eV": -1.4}, "Zn 3d": {"electrons_per_atom": 10.0, "centre_eV": -7.16, "lower_mark_eV": -7.4, "upper_mark_eV": -7.0}}, "states_at_the_fermi_level_per_eV_per_atom": 0.52, "mean_states_per_eV_per_atom_in_ranges_from_the_fermi_level": {"−1.5 to 0 eV": 0.47, "−0.3 to 0 eV": 0.46, "0 to 0.3 eV": 0.5, "0 to 1.5 eV": 0.61}, "shares_at_the_fermi_level_percent": {"La 5d": 44, "Rh 4d": 17, "La 4f": 6, "Zn 3d": 1, "the rest": 33}, "states_at_the_fermi_level_per_eV_per_atom_of_its_element": {"La 5d": 0.69, "La 4f": 0.088, "Rh 4d": 0.27, "Zn 3d": 0.008}}, "ground_state": {"method": "r²SCAN", "program": "our DFT code", "energy_above_hull_meV_per_atom": 0, "magnetic_order": "none"}, "notes_on_the_results": {"notes": ["Within 1.5 eV of the Fermi level the density of states, per eV and atom and averaged over about 0.1 eV, is highest (0.89) at the lower end of that range. Within 1.5 eV of the Fermi level it is lowest (0.32) at −0.90 eV."]}, "run_times": {"this_property": ["Our DFT code, r²SCAN single point with density of states (24 atoms, 135 k-points, 576-point k-mesh for the density of states): 1.7 min on 16 vCPUs (AMD EPYC)."]}}